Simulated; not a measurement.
{"formula": "Cs2PuO2F4", "space_group": "C2/m", "property": "orbital make-up of the electronic states", "method": {"name": "r²SCAN+U (U = 1 eV on Pu), with Löwdin's projections of the states", "program": "dft", "known_error": "We haven't tested it with a U on an f shell, and without a U another choice of orbitals often changes a share by 10 to 60% of itself, and typically moves a centre by 0.1 eV, or by 0.3 for an early metal's d and 0.7 for a metal's p."}, "notes": ["The DFT code projects the states on free atoms' orbitals, made orthogonal by Löwdin's method, and our own script averages over energy, so counts and shares are approximate.", "A shell's centre is the mean energy of the middle 80% of its filled states, over all its element's atoms, and its marks are the means around their 10% and 90% points. Its count includes its share of the bonds, so a formally empty shell has one too.", "What a shell has below the lowest energy that is counted, as in the 2s bands of N, O and F, is left out, so its count can be short.", "Energies are from the valence-band top, and states are counted down to −12 eV, or −17 for Cs 5p. A shell may have gaps between its marks, so its centre is a mean and needn't be a level. Weight in a distant band can pull a mark far out, and the centre too.", "The U lowers the filled states of the shell that it acts on and raises the empty ones, so these figures depend on its size.", "In reality the 5f states of Pu are much changed by spin–orbit coupling and by correlation, which are left out, so their figures are only a rough guide.", "The shares of the highest filled and the lowest empty state are means over any states that are degenerate with them. Those within 0.3 eV can differ, since a flatter band nearby can outweigh that state.", "The rest of the states lies in shells that aren't named, such as most elements' outer s, or in no orbital, as between the atoms. Most metals' empty p shells aren't projected on, so their neighbours' counts and shares take in part of that weight.", "The empty d shell of Cs isn't projected on, so the other atoms' shares take in part of that weight.", "The d shell of Pu is wide enough to take in part of the neighbours' states, so its weight in the filled states can be too high.", "These states are calculated without spin–orbit coupling, which would split Cs 5p.", "The remaining notes are on the crystal's structure and ground state.", "r²SCAN+U can choose the wrong magnetic order, or give one to a crystal that really has none."], "caution": "The crystal's structure or ground state is in some doubt; see the notes after the results.", "values": {"filled_shells": {"Cs 5p": {"electrons_per_atom": 5.9, "centre_eV": -5.56, "lower_mark_eV": -5.9, "upper_mark_eV": -4.4}, "Pu 6d": {"electrons_per_atom": 1.5, "centre_eV": -3.29, "lower_mark_eV": -5.1, "upper_mark_eV": -2.5}, "Pu 5f": {"electrons_per_atom": 4.7, "centre_eV": -1.57, "lower_mark_eV": -2.8, "upper_mark_eV": -0.1}, "O 2p": {"electrons_per_atom": 4.3, "centre_eV": -2.51, "lower_mark_eV": -3.7, "upper_mark_eV": -1.3}, "F 2p": {"electrons_per_atom": 5.6, "centre_eV": -2.09, "lower_mark_eV": -3.3, "upper_mark_eV": -1.2}}, "shares_within_0.3_eV_of_the_valence_band_top_percent": {"Pu 5f": 70, "F 2p": 27, "O 2p": 1, "the rest": 3}, "shares_within_0.3_eV_of_the_conduction_band_bottom_percent": {"Pu 5f": 88, "F 2p": 8, "O 2p": 2, "the rest": 2}, "shares_of_the_highest_filled_state_percent": {"Pu 5f": 68, "F 2p": 29, "O 2p": 1, "the rest": 2}, "shares_of_the_lowest_empty_state_percent": {"Pu 5f": 88, "F 2p": 8, "O 2p": 1, "the rest": 2}, "other_spins_edge_below_the_valence_band_top_eV": 0.49, "other_spins_edge_above_the_conduction_band_bottom_eV": 0.38, "top_and_bottom_have_opposite_spins": false}, "structure": {"cell": {"a": 11.016, "b": 6.718, "c": 4.926, "beta": 90.91}, "sites": [["Cs", "4i", 0.3395, 0, 0.7018], ["Pu", "2a", 0, 0, 0], ["O", "4i", 0.1255, 0, 0.2277], ["F", "8j", 0.0927, 0.2424, 0.7831]], "relaxed_in": "r²SCAN+U (U = 1 eV on Pu)", "starting_structure": "a calculated one, made by putting other elements into a structure from the Materials Project or the Crystallography Open Database and relaxing it with the learned potential PET-OMat"}, "ground_state": {"method": "r²SCAN+U", "program": "dft", "energy_above_hull_meV_per_atom": 0, "magnetic_order": "ferromagnetic", "kind_of_order_is_decided_in_this_method": false}, "notes_on_the_results": {"notes": ["The highest energy at which Cs 5p holds most of the states is −5.24 eV, and the next band begins 1.60 eV above that.", "The remaining notes are on the crystal's structure and ground state.", "The ground state's moments on plutonium are the spins alone, without the orbital moments that spin–orbit coupling brings. The real moments on plutonium, and their order, may be quite different, or they may vanish.", "The magnetic order is undecided, since the lowest states are too close to rank with confidence.", "The electrons with a U may settle in several states, and this is the lowest that a search found in this cell."]}, "run_times": {"this_property": ["r²SCAN+U single point with density of states (9 atoms, 5×5×5 k-mesh, 1,100-point k-mesh for the density of states, spin-polarised): 29 s on 16 vCPUs (AMD EPYC)."]}}